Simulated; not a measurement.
{"formula": "CaMoN3", "space_group": "C2/m", "property": "band gap", "method": {"name": "HSE06, without phonons or spin–orbit coupling, but for the values that name the coupling", "program": "dft", "known_error": "In our tests on 150 semiconductors to which it gave 1 to 4 eV, HSE06 missed the measured gap by 0.3 eV on average, and was up to about 1 eV too narrow in ionic ones."}, "notes": ["HSE06's band edges were sought on its k-mesh, at points where the ground state's bands lie at or near their edges, and where its own levels pointed to a narrower gap. So a place that symmetry doesn't fix is usually taken from those bands, and is only rough.", "Coordinates of k are in the reciprocal axes of the conventional cell."], "caution": "The crystal's structure or ground state is in some doubt; see the notes after the results.", "structure": {"cell": {"a": 12.263, "b": 3.693, "c": 6.378, "beta": 104.81}, "sites": [["Ca", "4i", 0.1234, 0, 0.3312], ["Mo", "4i", 0.3492, 0, 0.1418], ["N", "4i", 0.1783, 0, 0.9859], ["N", "4i", 0.3437, 0, 0.415], ["N", "4i", 0.4973, 0, 0.8916]], "relaxed_in": "r²SCAN", "starting_structure": "a calculated one from the Materials Project"}, "values": {"band_gap_eV": 1.75, "gap_type": "indirect, but nearly direct", "valence_top_at": "near k = (0.33, 0.33, 0)", "conduction_bottom_at": "zone-boundary point k = (0.5, 0.5, 0)", "least_direct_gap_eV": 1.76, "least_direct_gap_at": "zone-boundary point k = (0.5, 0.5, 0)", "band_gap_with_spin_orbit_eV": 1.75}, "ground_state": {"method": "r²SCAN", "program": "dft", "energy_above_hull_meV_per_atom": 115, "band_gap_eV": 1.17, "magnetic_order": "none"}, "notes_on_the_results": {"notes": ["At their nearest, the two edges' k-points lie 0.30 Å⁻¹ apart.", "Spin–orbit coupling doesn't change the gap in r²SCAN on this structure, and so is taken not to change HSE06's.", "The remaining notes are on the crystal's structure and ground state.", "Learned potentials relaxed some other structures of this formula and put them higher, and DFT didn't calculate them, so one may still be lower."]}, "run_times": {"this_property": ["HSE06 single point with band energies (10 atoms, 135 k-points, bands at 9 k-points): 30 s on 16 vCPUs (AMD EPYC).", "r²SCAN+SOC single point with band energies (10 atoms, 72 k-points, with a search for the band edges over many further k-points): 9 s on 16 vCPUs (AMD EPYC).", "Together these used 10 vCPU-minutes.", "Of these, the runs added for a study of the band edges with spin–orbit coupling (methods run: r²SCAN+SOC) used 2.4 vCPU-minutes.", "A calculation may also rest on runs that weren't added for it."]}}